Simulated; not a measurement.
{"formula": "Nd2O2Se", "space_group": "P-3m1", "property": "Seebeck coefficient against doping and temperature", "of": {"carriers": "holes"}, "method": {"name": "Boltzmann equation at a constant relaxation time, on r²SCAN's bands with spin–orbit coupling", "program": "VASP 6.6.1 and BoltzTraP2 26.3.1", "known_error": "In our only tests with gaps over 1 eV in r²SCAN, on three oxides and TiCoSb, whose gaps reach 2.2 eV, it fell short of all 14 measured coefficients, typically by a third."}, "notes": ["The bands are VASP's, with its own PAW files, since our DFT code can't give spin–orbit coupling with the PAW files that we made to hold 4f in the core. So their gap without the coupling can differ from the ground state's.", "BoltzTraP2 interpolated the bands from 144 k-points that symmetry leaves distinct, and misses further points near the edges by about 1 meV.", "Each mass is that of one parabolic band with as many holes and the same conductivity or Seebeck coefficient.", "The values without an axis are for grains of all orientations side by side.", "While one sign of carrier conducts, the coefficient depends on how the relaxation time changes with energy, and not on its length. The second set of values has scattering in proportion to the density of states, which in doped crystals missed measurements by more, nearly always falling short, and sometimes had the wrong sign.", "The highest power factor is sought among the dopings of 10¹⁷ to 10²¹ per cm³ that give the coefficient the carriers' own sign, and leave the Fermi level within 0.5 eV of the gap.", "Doping only moves the Fermi level in the static crystal's bands, which is crude at 10²¹ per cm³. Phonon drag and polarons are left out, and whether the crystal can be so doped or so heated isn't calculated.", "The remaining notes are on the crystal's structure and ground state.", "Nd is calculated as trivalent, with its 4f electrons held in the core, so their moment and levels are left out. Its PAW file is pslibrary's, regenerated with an added f projector that was set by agreement with VASP.", "The gap in r²SCAN is usually too narrow, but the 4f levels that are left out, above all Pr's and Tb's, can really lie inside a wide gap, and make the real one narrower still."], "caution": "The crystal's structure or ground state is in some doubt; see the notes after the results.", "values": {"net_doping_per_cm3": [1e+18, 1e+19, 1e+20, 1e+21], "seebeck_coefficient_microvolt_per_K": {"300 K": [488, 294, 128, 38], "600 K": [591, 394, 208, 78], "900 K": [654, 456, 265, 112]}, "seebeck_coefficient_with_scattering_by_density_of_states_microvolt_per_K": {"300 K": [422, 230, 74, 4], "600 K": [521, 325, 144, 27], "900 K": [581, 384, 194, 52]}, "seebeck_coefficient_by_axis_microvolt_per_K": {"a": {"300 K": [489, 295, 130, 39], "600 K": [594, 397, 210, 79], "900 K": [656, 459, 267, 113]}, "c": {"300 K": [471, 276, 105, 32], "600 K": [560, 363, 176, 60], "900 K": [619, 422, 231, 92]}}, "conductivity_over_relaxation_time_1e18_per_ohm_m_s": {"300 K": [0.034, 0.34, 3.1, 22], "600 K": [0.03, 0.3, 2.8, 22], "900 K": [0.026, 0.26, 2.5, 21]}, "conductivity_over_relaxation_time_by_axis_1e18_per_ohm_m_s": {"a": {"300 K": [0.046, 0.46, 4.3, 31], "600 K": [0.041, 0.41, 3.9, 31], "900 K": [0.037, 0.37, 3.6, 30]}, "c": {"300 K": [0.0095, 0.093, 0.76, 3.1], "600 K": [0.0068, 0.067, 0.59, 3.1], "900 K": [0.0052, 0.051, 0.47, 2.9]}}, "fermi_level_below_the_valence_band_top_eV": {"300 K": [-0.08, -0.02, 0.07, 0.29], "600 K": [-0.22, -0.1, 0.03, 0.27], "900 K": [-0.39, -0.21, -0.02, 0.25]}, "conductivity_mass_in_electron_masses": {"300 K": [0.83, 0.83, 0.9, 1.3], "600 K": [0.95, 0.95, 1.0, 1.3], "900 K": [1.1, 1.1, 1.1, 1.4]}, "seebeck_mass_in_electron_masses": {"300 K": [0.96, 0.97, 1.1, 1.3], "600 K": [1.1, 1.1, 1.1, 1.4], "900 K": [1.2, 1.2, 1.2, 1.4]}, "highest_power_factor_over_relaxation_time_1e10_W_per_m_K2_s": {"300 K": 5.1, "600 K": 14, "900 K": 26}, "doping_at_that_power_factor_per_cm3": {"300 K": 1e+20, "600 K": 3e+20, "900 K": 1e+21}, "seebeck_coefficient_at_that_power_factor_microvolt_per_K": {"300 K": 115, "600 K": 139, "900 K": 114}, "gap_of_these_bands_eV": 2.37}, "structure": {"cell": {"a": 4.005, "c": 7.042}, "sites": [["Nd", "2d", "1/3", "2/3", 0.2885], ["O", "2d", "1/3", "2/3", 0.6255], ["Se", "1a", 0, 0, 0]], "relaxed_in": "r²SCAN", "starting_structure": "a measured one from the Crystallography Open Database"}, "ground_state": {"method": "r²SCAN", "program": "our DFT code", "energy_above_hull_meV_per_atom": 0, "magnetic_order_without_4f_moments": "none"}, "notes_on_the_results": {"notes": ["The bands have a gap of 2.37 eV, against a gap of 2.52 eV without spin–orbit coupling. The 4f electrons of Nd are held in the core. That leaves out their moments, which would scatter the carriers, and their levels, which may lie in the gap and trap them.", "Within 0.3 eV of their top, the valence bands have maxima at A (one valley) and at A (one valley, 0.27 eV lower). Valleys with a barrier of under 15 meV between them count as one.", "The remaining notes are on the crystal's structure and ground state.", "Learned potentials relaxed some other structures of this formula and put them higher, and DFT didn't calculate them, so one may still be lower."]}, "run_times": {"this_property": ["VASP, r²SCAN single point, 2 runs (5 atoms): 22 s (75 k-points, light settings) and 41 s (243 k-points) on 4 vCPUs (Intel Xeon).", "VASP, r²SCAN single point with band energies (5 atoms, 144 k-points, bands at 104 k-points): 2.0 min on 4 vCPUs (AMD EPYC).", "VASP, r²SCAN+SOC single point with band energies, 3 runs (5 atoms, 144 k-points): from 3.0 min (bands at 38 k-points) to 4.2 min (bands at 92 k-points) on 16 vCPUs (AMD EPYC), summing to 11 min.", "BoltzTraP2, band interpolation and Boltzmann transport (5 atoms, 4 bands, 144 irreducible k-points): 4 s on 4 vCPUs (AMD EPYC).", "BoltzTraP2, band interpolation and search for valleys (5 atoms, 4 bands, 144 irreducible k-points): 2 s on 4 vCPUs (AMD EPYC).", "Together these used 3.0 vCPU-hours."]}}